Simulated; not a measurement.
{"material": "amorphous SiO₂/largely crystalline HfO₂ with an oxide layer of 50% Dy and 50% La, at 3.6×10¹⁴ cations/cm²", "family": "thinner and thicker dipole layers between amorphous silica and largely crystalline hafnia", "design": {"dopant": "La", "codopant": "Dy", "share": 50, "cations": 4}, "added_cations_1e14_per_cm2": {"Dy": 1.81, "La": 1.81}, "method": "Learned potentials made this structure. NEP89 quenched the two films, and PET-MAD relaxed them, and then, with every mass set to 25 u, melted the middle of the stack at 5000 K, held it at 3200 K for 4.5 ps, cooled it to 1400 K in 9 ps and then to 100 K, and relaxed it. r²SCAN in our DFT code at 500 eV (PAW, Γ point, dipole correction) then relaxed it for up to 12 steps, towards 0.12 eV/Å. Atoms tagged 0 stayed where the potentials put them, and those tagged 2 moved as one body. The undoped stacks' and crystalline oxides' values were calculated beforehand in our DFT code, with the same PAW files. A threshold shift is the vacuum step of a blank, which is the same stack with a layer of HfO₂, less this stack's. The learned potential is poor for open 4f shells, so it melted Y in place of Dy, and only the DFT relaxation tells the two apart. There Dy is trivalent, with its 4f electrons held in the core, so their levels are left out of the gap. The blank's layer has as many cations as this one. What HSE06 adds to the blank is taken from a blank with eight. No cell was tested for whether bonds still join the silica to the hafnia.", "check_against_measurements": "At this dose the method failed its check. With La, Al and Y, mean shifts from the blank were 0.165 V off, where predicting no shift gives 0.166, though the three came out in the measured order. From the stack with no layer, which wasn't the check's zero, they were 0.05 V off. The measured values were interpolated or scaled from other doses, and the other elements and quantities are unchecked at this one. Measured with Dy alone, in other stacks: about −0.25 V from a 1 nm cap, of which an unknown share reached the interface (Van Elshocht et al., Journal of Vacuum Science and Technology B 27, 209, 2009). Measured with La alone, in other stacks: −55 mV for each 10¹⁴/cm² (Suarez-Segovia et al., IEEE Electron Device Letters), and −0.35 V from a cap of unknown dose (Sato et al., VLSI Symposium 2008).", "limits": "There is no silicon channel, gate metal or fixed charge, and the layer was put at the interface by hand. The potentials have no explicit long-range electrostatics. PET-MAD's energies favour large dipoles more than r²SCAN's do, so it probably exaggerates differences between layers. The slab's free faces can set its gap. The melt's height is fixed by an assumed volume for each oxide, which the added thickness mostly repeats.", "note": "This is one small glass. Its step scatters from glass to glass by 0.6 to 1.2 V, depending on the layer, so only the mean of many is a prediction. A state's shares are as our DFT code divides it among the atoms, and another division would give other shares.", "caution": "Some of these results are doubtful; see the notes after them.", "zero_of_the_shifts": "The blank only adds HfO₂ to HfO₂, which should shift nothing, yet its vacuum step lies 0.21 ± 0.05 V from that of the stack with no layer, for an unknown cause. So the zero of these shifts is unsure by about that much, and those from the blank were mostly more negative than the measured ones.", "threshold_shift_of_all_cells_V": {"mean": -0.312, "standard_error": 0.072, "cells": 128, "mean_from_the_stack_with_no_layer": -0.099}, "r2SCAN": {"vacuum_step_hafnia_less_silica_eV": -1.849, "slab_gap_eV": 3.41, "highest_filled_state_shares": {"O": 0.95, "Si": 0.03, "Hf": 0.01, "Dy": 0.01, "La": 0.01}, "lowest_empty_state_shares": {"O": 0.44, "Si": 0.0, "Hf": 0.56, "Dy": 0.0, "La": 0.0}, "threshold_shift_V": -0.231, "largest_force_left_eV_per_angstrom": 0.138, "dopants": {"Dy": {"effective_coordination_number": 6.11, "oxygen_bond_angstrom": 2.342, "share_of_its_oxygens_on_Si": 0.33, "share_of_its_oxygens_on_Hf": 0.75}, "La": {"effective_coordination_number": 3.63, "oxygen_bond_angstrom": 2.303, "share_of_its_oxygens_on_Si": 0.8, "share_of_its_oxygens_on_Hf": 0.2}}, "Si_O_Si_bridges": 41, "oxygens_on_one_Si": 13, "O_O_bonds": 0}, "structure_from_the_learned_potentials": {"cell_angstrom": [10.5, 10.5, 28.0], "elements": "O O O O O Si O Si O O O O Si O Si O Si O Si O O O O Si O Si Si Si O Si O O O Si O Si Si O Si Si O O Si O O Si O Si O O O O O O O Si Si O O O O Si O O O O O O Si O O Si O Hf O O O O Hf Hf O O Hf O O Hf O O Hf O Hf O O O O O Hf O Hf O O O O O O O Hf O O O Hf Hf Hf O O Hf O Hf Hf O O O Hf Hf Hf O O O O O O Hf Hf Hf O O Hf O O O O O O Hf Dy O O O Dy O O O La La", "tags": "0001011101010110011000000001011011100000001011011100110001011111101111011222212112112211212122221211222212212112211212122211112221121112111112121111111111", "positions_angstrom": [[1.98, 3.914, 7.914], [7.871, 2.614, 8.031], [5.545, 5.747, 6.536], [5.038, 7.875, 10.339], [4.013, 0.08, 5.955], [1.864, 0.848, 12.212], [3.399, 4.298, 10.548], [0.655, 3.723, 13.079], [9.98, 6.447, 5.154], [10.477, 6.076, 17.482], [4.756, 4.007, 8.303], [7.723, 1.262, 14.505], [0.583, 4.335, 8.643], [6.917, 9.69, 9.902], [3.635, 8.015, 11.21], [0.914, 9.46, 8.893], [7.845, 2.907, 6.416], [1.287, 2.273, 12.788], [2.136, 10.35, 9.517], [8.814, 4.104, 5.895], [8.344, 1.584, 5.581], [6.611, 7.559, 8.213], [1.002, 4.284, 5.5], [5.262, 9.753, 6.572], [1.362, 9.98, 6.379], [8.335, 0.04, 6.103], [10.143, 5.045, 5.994], [6.896, 2.21, 15.529], [5.351, 8.254, 5.948], [6.106, 4.506, 13.659], [7.694, 2.403, 16.93], [2.798, 0.661, 8.207], [9.714, 3.807, 12.388], [8.187, 10.302, 10.718], [7.604, 0.188, 12.229], [9.176, 7.733, 5.792], [5.084, 4.227, 6.734], [10.095, 8.07, 7.089], [2.203, 3.553, 6.326], [0.196, 9.522, 7.444], [6.27, 3.27, 6.166], [4.989, 9.603, 8.159], [7.986, 10.293, 13.807], [9.394, 0.018, 7.358], [8.624, 1.242, 10.112], [4.432, 3.444, 9.733], [2.123, 1.965, 6.021], [2.171, 5.282, 10.991], [9.349, 9.257, 10.873], [7.22, 4.695, 12.51], [6.756, 10.362, 6.443], [8.835, 9.25, 5.174], [2.572, 6.81, 10.767], [3.722, 7.855, 12.796], [10.26, 2.956, 8.816], [2.582, 0.539, 6.608], [6.294, 7.138, 6.665], [3.015, 9.331, 10.426], [7.734, 7.048, 5.984], [6.801, 3.701, 14.914], [8.252, 3.898, 10.275], [8.598, 4.741, 11.65], [5.586, 5.948, 14.244], [1.68, 4.927, 12.498], [1.618, 0.954, 10.578], [10.331, 5.324, 7.596], [5.148, 2.222, 10.319], [0.905, 5.01, 10.041], [8.756, 2.656, 9.371], [3.44, 0.787, 12.49], [3.7, 4.014, 5.917], [5.882, 8.672, 9.194], [2.53, 1.203, 15.284], [1.856, 7.443, 21.318], [5.353, 0.76, 22.846], [0.105, 1.073, 21.02], [5.352, 3.567, 22.784], [1.912, 7.878, 19.082], [8.856, 2.192, 21.314], [6.629, 7.524, 15.045], [2.692, 9.533, 16.789], [1.853, 0.76, 22.841], [1.485, 2.78, 15.988], [0.221, 10.478, 18.557], [5.357, 8.82, 22.792], [5.356, 7.444, 21.323], [9.128, 6.214, 11.439], [3.387, 6.402, 17.245], [3.606, 10.108, 22.418], [2.9, 4.33, 15.947], [0.107, 10.11, 22.416], [5.684, 4.769, 18.28], [3.605, 1.074, 21.026], [8.856, 6.007, 22.844], [5.351, 6.006, 22.846], [7.109, 8.852, 20.841], [7.066, 3.305, 18.669], [0.105, 6.326, 21.024], [9.5, 1.19, 17.649], [7.551, 7.049, 16.759], [1.854, 6.006, 22.839], [3.605, 6.327, 21.024], [1.852, 3.567, 22.779], [7.105, 6.328, 21.031], [9.409, 9.641, 14.019], [3.599, 3.596, 20.829], [0.103, 4.856, 22.408], [5.528, 7.644, 19.122], [0.105, 8.847, 20.838], [5.439, 1.53, 15.73], [0.026, 4.593, 18.791], [3.601, 4.857, 22.41], [5.354, 2.192, 21.317], [10.482, 1.216, 15.91], [4.844, 7.93, 15.935], [7.106, 10.11, 22.422], [4.881, 10.007, 18.056], [1.854, 2.192, 21.31], [6.47, 10.293, 19.172], [1.858, 8.818, 22.787], [8.854, 3.568, 22.782], [0.1, 3.598, 20.825], [10.002, 6.94, 15.748], [3.709, 8.207, 17.946], [0.085, 8.542, 18.619], [0.207, 3.038, 17.618], [7.103, 3.601, 20.831], [7.105, 1.077, 21.032], [8.857, 8.819, 22.796], [8.771, 2.265, 19.271], [6.764, 9.335, 14.255], [7.103, 4.857, 22.415], [3.534, 4.5, 17.85], [3.851, 0.801, 16.746], [10.18, 8.682, 16.631], [8.86, 0.761, 22.843], [7.157, 6.51, 18.556], [3.063, 2.376, 17.629], [5.767, 1.792, 19.169], [7.928, 10.349, 18.007], [1.146, 7.381, 14.706], [3.614, 8.85, 20.836], [0.534, 3.961, 14.663], [8.856, 7.446, 21.324], [0.995, 9.942, 15.12], [8.369, 4.886, 18.799], [8.801, 7.595, 19.237], [1.202, 10.059, 12.905], [3.372, 6.609, 14.847], [8.582, 6.969, 14.366], [1.967, 4.713, 18.991], [4.901, 3.629, 13.104], [5.388, 1.497, 12.589], [10.248, 7.938, 12.375]]}, "structure_after_r2SCAN": {"cell_angstrom": [10.5, 10.5, 28.0], "elements": "O O O O O Si O Si O O O O Si O Si O Si O Si O O O O Si O Si Si Si O Si O O O Si O Si Si O Si Si O O Si O O Si O Si O O O O O O O Si Si O O O O Si O O O O O O Si O O Si O Hf O O O O Hf Hf O O Hf O O Hf O O Hf O Hf O O O O O Hf O Hf O O O O O O O Hf O O O Hf Hf Hf O O Hf O Hf Hf O O O Hf Hf Hf O O O O O O Hf Hf Hf O O Hf O O O O O O Hf Dy O O O Dy O O O La La", "tags": "0001011101010110011000000001011011100000001011011100110001011111101111011222212112112211212122221211222212212112211212122211112221121112111112121111111111", "positions_angstrom": [[1.98, 3.914, 7.914], [7.871, 2.614, 8.031], [5.545, 5.747, 6.536], [5.112, 8.022, 10.377], [4.013, 0.08, 5.955], [1.87, 1.152, 12.039], [3.461, 4.362, 10.552], [0.639, 3.994, 12.973], [9.98, 6.447, 5.154], [10.705, 6.542, 17.385], [4.756, 4.007, 8.303], [7.979, 1.69, 14.394], [0.583, 4.335, 8.643], [6.994, 9.781, 9.835], [3.671, 8.134, 11.16], [0.914, 9.46, 8.893], [7.845, 2.907, 6.416], [1.166, 2.516, 12.608], [2.096, 10.405, 9.495], [8.814, 4.104, 5.895], [8.344, 1.584, 5.581], [6.611, 7.559, 8.213], [1.002, 4.284, 5.5], [5.262, 9.753, 6.572], [1.362, 9.98, 6.379], [8.335, 0.04, 6.103], [10.143, 5.045, 5.994], [7.173, 2.694, 15.378], [5.351, 8.254, 5.948], [6.228, 4.939, 13.52], [7.944, 2.942, 16.788], [2.798, 0.661, 8.207], [9.658, 4.159, 12.396], [8.15, 10.5, 10.735], [7.524, 0.352, 12.241], [9.176, 7.733, 5.792], [5.084, 4.227, 6.734], [10.095, 8.07, 7.089], [2.203, 3.553, 6.326], [0.196, 9.522, 7.444], [6.27, 3.27, 6.166], [4.989, 9.603, 8.159], [8.134, 10.663, 13.786], [9.394, 0.018, 7.358], [8.536, 1.476, 10.218], [4.622, 3.604, 9.815], [2.123, 1.965, 6.021], [2.241, 5.389, 10.911], [9.392, 9.557, 10.918], [7.215, 5.164, 12.267], [6.756, 10.362, 6.443], [8.835, 9.25, 5.174], [2.695, 6.894, 10.648], [3.71, 8.009, 12.752], [10.26, 2.956, 8.816], [2.582, 0.539, 6.608], [6.294, 7.138, 6.665], [3.003, 9.444, 10.434], [7.734, 7.048, 5.984], [7.074, 4.15, 14.699], [8.359, 4.175, 10.152], [8.65, 5.084, 11.5], [5.747, 6.364, 14.175], [1.71, 5.147, 12.419], [1.488, 1.054, 10.448], [10.331, 5.324, 7.596], [5.567, 2.598, 10.48], [0.962, 5.057, 10.003], [8.736, 2.807, 9.368], [3.461, 1.31, 12.114], [3.7, 4.014, 5.917], [5.949, 8.734, 9.179], [2.816, 1.662, 15.09], [2.125, 8.042, 21.21], [5.623, 1.359, 22.737], [0.375, 1.672, 20.911], [5.622, 4.166, 22.675], [2.182, 8.431, 18.991], [9.126, 2.792, 21.205], [6.832, 7.898, 14.994], [2.941, 10.013, 16.649], [2.123, 1.359, 22.732], [1.738, 3.21, 15.841], [0.461, 11.028, 18.476], [5.626, 9.419, 22.683], [5.626, 8.043, 21.214], [9.278, 6.517, 11.276], [3.555, 6.86, 17.216], [3.876, 10.707, 22.309], [3.085, 4.836, 15.828], [0.377, 10.709, 22.307], [5.94, 5.299, 18.163], [3.874, 1.673, 20.917], [9.125, 6.606, 22.735], [5.62, 6.605, 22.737], [7.379, 9.451, 20.732], [7.33, 3.849, 18.534], [0.375, 6.925, 20.915], [9.763, 1.712, 17.523], [7.849, 7.522, 16.678], [2.123, 6.605, 22.73], [3.874, 6.926, 20.915], [2.121, 4.166, 22.67], [7.374, 6.927, 20.922], [9.577, 10.037, 13.942], [3.868, 4.195, 20.72], [0.372, 5.455, 22.299], [5.788, 8.197, 19.022], [0.374, 9.446, 20.729], [5.703, 2.023, 15.588], [0.252, 5.031, 18.654], [3.871, 5.456, 22.301], [5.624, 2.791, 21.208], [10.763, 1.634, 15.815], [5.042, 8.306, 15.911], [7.376, 10.709, 22.313], [5.136, 10.542, 17.926], [2.124, 2.791, 21.201], [6.692, 10.856, 19.074], [2.128, 9.417, 22.678], [9.123, 4.167, 22.674], [0.37, 4.197, 20.716], [10.116, 7.453, 15.727], [3.995, 8.701, 17.783], [0.362, 9.094, 18.539], [0.456, 3.515, 17.448], [7.373, 4.2, 20.722], [7.375, 1.676, 20.923], [9.126, 9.418, 22.687], [9.078, 2.868, 19.146], [6.942, 9.78, 14.44], [7.373, 5.456, 22.306], [3.764, 4.981, 17.744], [4.102, 1.276, 16.589], [10.394, 9.199, 16.573], [9.13, 1.36, 22.734], [7.421, 7.049, 18.492], [3.321, 2.842, 17.466], [6.024, 2.364, 19.065], [8.146, 10.928, 17.928], [1.269, 7.791, 14.677], [3.883, 9.449, 20.727], [0.657, 4.253, 14.555], [9.126, 8.045, 21.215], [1.216, 10.342, 15.013], [8.616, 5.434, 18.707], [9.058, 8.164, 19.136], [1.424, 10.341, 12.848], [3.493, 6.952, 14.804], [8.739, 7.379, 14.257], [2.193, 5.118, 18.882], [4.982, 4.036, 13.125], [5.379, 1.842, 12.754], [10.376, 8.212, 12.317]]}, "notes_on_the_results": {"known_limit": "Where our DFT code holds a lanthanide's 4f shell in the core, it uses pslibrary's PAW files with an added f projector. That projector was set by agreement with VASP, so a repeat in VASP isn't wholly independent. "}, "run_times": ["melt and quench of 2 cells with the learned potential PET-MAD, 64 runs (154 atoms): 1,974 to 5,751 s each on 4 vCPUs (AMD EPYC, Intel Xeon).", "r²SCAN relaxation in our DFT code, 128 runs (154 atoms): 101 to 719 s each on 16 vCPUs (AMD EPYC, Intel Xeon).", "HSE06 single point in our DFT code, 4 runs (154 atoms): 476 to 935 s each on 16 vCPUs (AMD EPYC, Intel Xeon)."]}